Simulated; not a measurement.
{"formula": "Co2AsP", "space_group": "P2_1/m", "property": "electric field gradients and quadrupole couplings", "method": {"name": "r²SCAN", "program": "dft", "known_error": "In our tests on 74 crystals, none a known magnet or with a U, 83 quadrupole couplings lay typically 10% from the measured ones, but small ones can be far off, and in four salts with nearly degenerate d orbitals Fe's Mössbauer splittings were mostly 1.6 to 3 times too large."}, "notes": ["The gradients are for atoms at rest. Vzz is the tensor's principal value of largest size. A coupling is the size of eQVzz/h, for the isotope's tabulated quadrupole moment Q (Stone, IAEA, INDC(NDS)-0833, 2021). A site's number counts its element's sites in the structure's order.", "The gradients are those of the magnetic state, whose order, uneven filling of the orbitals or slight distortion can give a site a gradient or an asymmetry that the structure's symmetry forbids. Where it makes a site's atoms differ, the largest is given. An NQR line leaves out the hyperfine field of that order, which would split it.", "The remaining notes are on the crystal's structure and ground state.", "r²SCAN puts the magnetic metals Cr, Fe and Co too low in energy beside many of their compounds, so one that has been made can seem unstable, most of all where that element is among its competing phases.", "r²SCAN can give a metal moments that are too large, or that the real one lacks, and can choose the wrong order."], "caution": "Some of these results are doubtful; see the notes after them.", "values": {"sites": {"Co1": {"Vzz_1e21_V_per_m2": 0.39, "asymmetry": 0.73, "isotope": "59Co", "quadrupole_coupling_size_MHz": 3.93, "highest_NQR_line_MHz": 0.794}, "Co2": {"Vzz_1e21_V_per_m2": -0.82, "asymmetry": 0.54, "isotope": "59Co", "quadrupole_coupling_size_MHz": 8.33, "highest_NQR_line_MHz": 1.73}, "As": {"Vzz_1e21_V_per_m2": 11.0, "asymmetry": 0.66, "Vzz_axis": "at 88° to its shortest bond (to Co)", "isotope": "75As", "quadrupole_coupling_size_MHz": 82.4, "highest_NQR_line_MHz": 44.1}, "P": {"Vzz_1e21_V_per_m2": 4.15, "asymmetry": 0.91}}}, "structure": {"cell": {"a": 5.1, "b": 3.355, "c": 5.745, "beta": 90.14}, "sites": [["Co", "2e", 0.0014, 0.25, 0.3126], ["Co", "2e", 0.4942, 0.25, 0.2245], ["As", "2e", 0.2022, 0.25, 0.9137], ["P", "2e", 0.6994, 0.25, 0.5801]], "relaxed_in": "r²SCAN", "starting_structure": "a calculated one from the Open Quantum Materials Database"}, "ground_state": {"method": "r²SCAN", "program": "dft", "energy_above_hull_meV_per_atom": 63, "magnetic_order": "ferromagnetic"}, "notes_on_the_results": {"notes": ["By Löwdin's projections, As's p orbital along the axis of Vzz holds 1.12 electrons, and the two across it 1.24 each on average. These counts move charge from anions to cations, so they compare only between sites with like neighbours, and to about 0.03 electron. In our tests an imbalance of under 0.2 electron followed the gradient poorly.", "At Co1, Co2 and P, a coarser mesh of k-points may change the gradient by up to a quarter, or by 0.04 × 10²¹ V/m² where it is small.", "Where the asymmetry is near 1, Vzz's sign and axis say little."]}, "run_times": {"this_property": ["r²SCAN single point with electric field gradients, 2 runs (8 atoms, spin-polarised): 73 s (1,872 k-points) and 2.5 min (3,740 k-points) on 16 vCPUs (AMD EPYC).", "r²SCAN single point (8 atoms, 840 k-points, spin-polarised): 44 s on 16 vCPUs (AMD EPYC).", "Together these used 72 vCPU-minutes."]}}